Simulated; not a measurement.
{"material": "amorphous SiO₂/largely crystalline HfO₂ with an oxide layer of Ca", "family": "dipole layers between amorphous silica and largely crystalline hafnia", "design": {"dopant": "Ca", "codopant": null, "share": 50}, "added_cations_1e14_per_cm2": {"Ca": 7.26}, "method": "Learned potentials made this structure. NEP89 quenched the two films, and PET-MAD relaxed them, and then, with every mass set to 25 u, melted the middle of the stack at 5000 K, held it at 3200 K for 4.5 ps, cooled it to 1400 K in 9 ps and then to 100 K, and relaxed it. r²SCAN at 500 eV (PAW, Γ point, dipole correction) then relaxed it for up to 12 steps, towards 0.12 eV/Å. Atoms tagged 0 stayed where the potentials put them, and those tagged 2 moved as one body. The undoped stacks' and crystalline oxides' values were calculated beforehand in the DFT code, with the same PAW files. A threshold shift is the vacuum step of a blank, which is the same stack with a layer of HfO₂, less this stack's.", "check_against_measurements": "This method missed its check: for six elements, differences between mean shifts were 0.32 V off, where 0.25 was allowed and predicting no change gives 0.44. That supports a large change's direction, and not its size. The other quantities are unchecked. No measured shift was compared for Ca.", "limits": "There is no silicon channel, gate metal or fixed charge, and the layer was put at the interface by hand. The potentials have no explicit long-range electrostatics. PET-MAD's energies favour large dipoles more than r²SCAN's do, so it probably exaggerates differences between layers. The slab's free faces can set its gap. The melt's height is fixed by an assumed volume for each oxide, which the added thickness mostly repeats.", "note": "This is one small glass. Its step scatters from glass to glass by 0.6 to 1.2 V, depending on the layer, so only the mean of many is a prediction. A state's shares are as the DFT code divides it among the atoms, and another division would give other shares.", "zero_of_the_shifts": "The blank only adds HfO₂ to HfO₂, which should shift nothing, yet its vacuum step lies 0.26 ± 0.05 V from that of the stack with no layer, for an unknown cause. So the zero of these shifts is unsure by about that much, and those from the blank were mostly more negative than the measured ones.", "threshold_shift_of_all_cells_V": {"mean": -0.842, "standard_error": 0.079, "cells": 128, "mean_from_the_stack_with_no_layer": -0.578}, "r2SCAN": {"vacuum_step_hafnia_less_silica_eV": -0.956, "slab_gap_eV": 3.954, "highest_filled_state_shares": {"Si": 0.03, "O": 0.94, "Hf": 0.01, "Ca": 0.03}, "lowest_empty_state_shares": {"Si": 0.0, "O": 0.39, "Hf": 0.6, "Ca": 0.01}, "threshold_shift_V": -1.186, "largest_force_left_eV_per_angstrom": 0.065, "dopants": {"Ca": {"effective_coordination_number": 4.5, "oxygen_bond_angstrom": 2.357, "share_of_its_oxygens_on_Si": 0.48, "share_of_its_oxygens_on_Hf": 0.71}}, "Si_O_Si_bridges": 40, "oxygens_on_one_Si": 16, "O_O_bonds": 0}, "structure_from_the_learned_potentials": {"cell_angstrom": [10.5, 10.5, 29.0], "elements": "Si Si O O O Si O Si Si O O Si O O Si O O O O O O Si O O Si Si Si Si O O O Si O O O O Si O Si O O O O O Si O O O Si O O Si O Si O O Si O O O Si O Si O O O O O Si O Si O Hf O Hf O O O O O O O O O Hf Hf Hf Hf O O O O O O O Hf Hf Hf O O O O O Hf Hf O O O O Hf O Hf O O O Hf O Hf Hf O Hf O O Hf O O O O Hf Hf Hf O Hf O O O O O Hf O Hf O O O Ca Ca O O O O O Ca Ca O Ca Ca O Ca Ca O", "tags": "1101001110111000010010110100001001100010000000110111110001011111001110111111111111212121212221121122212222212222121221221212122121211121211112221111111111111111", "positions_angstrom": [[9.399, 4.868, 12.564], [5.71, 7.534, 9.734], [6.332, 1.3, 5.456], [5.917, 5.38, 13.599], [5.314, 8.679, 8.663], [4.929, 1.329, 6.31], [3.534, 5.416, 12.5], [7.407, 3.869, 10.77], [10.306, 7.664, 12.534], [9.841, 3.925, 7.183], [5.796, 4.155, 11.168], [8.643, 1.21, 12.137], [1.929, 2.693, 11.464], [1.359, 10.039, 5.702], [8.41, 9.022, 7.65], [3.289, 8.158, 5.883], [5.456, 6.79, 6.679], [8.115, 5.074, 11.605], [3.045, 9.826, 7.895], [9.927, 9.384, 7.221], [4.41, 6.656, 10.249], [8.284, 3.799, 7.644], [4.484, 3.158, 13.308], [2.415, 9.047, 15.982], [10.483, 0.13, 6.348], [6.696, 8.348, 15.988], [7.74, 1.018, 6.23], [6.879, 6.454, 7.374], [4.402, 2.863, 6.39], [0.426, 1.409, 7.218], [1.38, 7.334, 12.112], [3.821, 6.833, 6.662], [3.861, 0.31, 5.619], [9.28, 3.157, 19.742], [9.05, 3.93, 13.807], [8.003, 7.577, 7.045], [0.567, 2.962, 7.609], [3.082, 6.84, 8.14], [1.166, 3.773, 10.527], [7.867, 2.301, 7.217], [8.279, 9.181, 9.242], [9.19, 0.723, 5.476], [6.716, 6.516, 8.993], [3.444, 5.372, 6.035], [4.472, 10.071, 8.669], [1.948, 3.514, 7.035], [2.026, 0.356, 12.768], [4.15, 10.349, 10.183], [2.856, 9.693, 6.265], [9.807, 6.298, 13.285], [10.229, 1.369, 11.798], [3.363, 5.744, 9.316], [6.622, 8.123, 11.0], [1.169, 1.694, 12.561], [8.104, 3.951, 9.236], [0.556, 2.949, 9.227], [3.469, 4.04, 6.985], [8.095, 10.258, 11.594], [7.447, 10.14, 7.012], [5.168, 8.028, 15.508], [4.986, 4.553, 12.588], [4.061, 1.505, 15.317], [2.696, 6.755, 13.052], [0.062, 4.434, 11.521], [3.98, 4.497, 8.49], [5.157, 0.792, 7.843], [2.09, 5.082, 10.069], [7.804, 2.409, 11.398], [5.129, 1.828, 14.068], [7.414, 4.981, 6.949], [8.118, 8.883, 10.79], [9.34, 7.904, 11.236], [7.876, 6.873, 19.081], [4.312, 7.454, 18.083], [7.787, 0.004, 19.848], [3.665, 8.052, 12.922], [9.256, 8.236, 19.885], [8.333, 3.405, 16.8], [9.981, 0.76, 15.748], [7.286, 7.545, 17.269], [5.941, 2.866, 19.999], [9.636, 0.421, 19.834], [2.501, 9.576, 23.536], [4.594, 0.027, 17.783], [2.499, 2.892, 22.01], [3.35, 7.086, 16.403], [5.999, 8.141, 22.016], [4.353, 9.065, 19.304], [4.25, 6.738, 21.53], [5.716, 0.05, 20.012], [9.501, 9.572, 23.54], [7.749, 9.26, 21.723], [2.499, 1.516, 23.483], [9.748, 6.066, 18.596], [7.045, 9.966, 16.078], [4.252, 0.227, 23.107], [8.88, 9.788, 14.805], [7.602, 3.213, 18.712], [2.5, 6.766, 23.485], [0.75, 9.259, 21.72], [0.752, 6.738, 21.529], [7.39, 1.155, 18.237], [0.749, 4.009, 21.717], [6.0, 2.893, 22.01], [7.751, 0.225, 23.109], [2.497, 4.324, 23.537], [7.748, 6.74, 21.529], [2.545, 2.639, 19.817], [4.248, 1.488, 21.526], [7.75, 5.476, 23.109], [0.752, 1.488, 21.524], [9.5, 2.892, 22.01], [5.233, 2.716, 17.692], [6.001, 4.321, 23.539], [0.498, 4.054, 16.123], [4.249, 5.476, 23.111], [7.751, 1.488, 21.526], [5.849, 1.144, 16.687], [0.75, 5.475, 23.108], [9.5, 6.763, 23.483], [1.11, 0.759, 19.565], [4.25, 4.01, 21.722], [1.608, 6.721, 17.525], [9.5, 8.142, 22.014], [2.568, 7.92, 19.959], [4.253, 9.262, 21.719], [9.5, 1.512, 23.479], [0.941, 2.47, 13.975], [2.501, 8.142, 22.013], [0.882, 10.057, 16.7], [0.751, 0.227, 23.106], [9.972, 8.72, 16.158], [4.379, 1.62, 19.378], [1.116, 1.404, 17.724], [5.999, 9.57, 23.544], [2.975, 0.035, 19.74], [9.5, 4.322, 23.537], [0.834, 9.386, 18.554], [9.709, 2.772, 15.295], [6.869, 5.153, 18.822], [0.715, 7.496, 19.192], [6.001, 1.51, 23.477], [7.75, 4.01, 21.72], [5.997, 6.761, 23.485], [4.706, 5.628, 19.456], [2.62, 3.675, 15.133], [6.161, 7.979, 19.885], [8.536, 1.083, 13.742], [4.026, 5.222, 16.233], [6.366, 2.352, 15.02], [2.145, 6.436, 14.546], [6.171, 4.509, 15.808], [5.899, 7.586, 13.235], [10.141, 8.947, 13.458], [3.534, 9.974, 14.289], [0.031, 6.432, 15.833], [5.321, 0.464, 13.301], [0.429, 3.934, 18.403], [2.598, 9.413, 11.236], [7.62, 8.062, 14.641]]}, "structure_after_r2SCAN": {"cell_angstrom": [10.5, 10.5, 29.0], "elements": "Si Si O O O Si O Si Si O O Si O O Si O O O O O O Si O O Si Si Si Si O O O Si O O O O Si O Si O O O O O Si O O O Si O O Si O Si O O Si O O O Si O Si O O O O O Si O Si O Hf O Hf O O O O O O O O O Hf Hf Hf Hf O O O O O O O Hf Hf Hf O O O O O Hf Hf O O O O Hf O Hf O O O Hf O Hf Hf O Hf O O Hf O O O O Hf Hf Hf O Hf O O O O O Hf O Hf O O O Ca Ca O O O O O Ca Ca O Ca Ca O Ca Ca O", "tags": "1101001110111000010010110100001001100010000000110111110001011111001110111111111111212121212221121122212222212222121221221212122121211121211112221111111111111111", "positions_angstrom": [[9.482, 4.877, 12.548], [5.731, 7.548, 9.736], [6.332, 1.3, 5.456], [5.984, 5.367, 13.532], [5.314, 8.679, 8.663], [4.929, 1.329, 6.31], [3.605, 5.378, 12.413], [7.483, 3.861, 10.775], [10.419, 7.648, 12.464], [9.841, 3.925, 7.183], [5.877, 4.14, 11.117], [8.79, 1.21, 12.105], [2.047, 2.703, 11.377], [1.359, 10.039, 5.702], [8.41, 9.022, 7.65], [3.289, 8.158, 5.883], [5.456, 6.79, 6.679], [8.187, 5.076, 11.601], [3.045, 9.826, 7.895], [9.927, 9.384, 7.221], [4.435, 6.658, 10.234], [8.284, 3.799, 7.644], [4.577, 3.138, 13.229], [2.663, 9.041, 15.832], [10.483, 0.13, 6.348], [6.931, 8.362, 15.841], [7.74, 1.018, 6.23], [6.879, 6.454, 7.374], [4.402, 2.863, 6.39], [0.426, 1.409, 7.218], [1.482, 7.284, 12.021], [3.821, 6.833, 6.662], [3.861, 0.31, 5.619], [9.638, 3.232, 19.558], [9.174, 3.947, 13.798], [8.003, 7.577, 7.045], [0.567, 2.962, 7.609], [3.082, 6.84, 8.14], [1.214, 3.773, 10.498], [7.867, 2.301, 7.217], [8.279, 9.181, 9.242], [9.19, 0.723, 5.476], [6.716, 6.516, 8.993], [3.444, 5.372, 6.035], [4.472, 10.071, 8.669], [1.948, 3.514, 7.035], [2.184, 0.37, 12.708], [4.153, 10.347, 10.179], [2.856, 9.693, 6.265], [9.916, 6.309, 13.246], [10.374, 1.348, 11.74], [3.378, 5.751, 9.313], [6.673, 8.134, 10.983], [1.322, 1.701, 12.486], [8.104, 3.951, 9.236], [0.556, 2.949, 9.227], [3.469, 4.04, 6.985], [8.217, 10.254, 11.586], [7.447, 10.14, 7.012], [5.4, 8.052, 15.364], [5.058, 4.537, 12.523], [4.28, 1.487, 15.21], [2.806, 6.735, 12.967], [0.128, 4.41, 11.514], [3.98, 4.497, 8.49], [5.157, 0.792, 7.843], [2.088, 5.104, 10.034], [7.941, 2.414, 11.394], [5.309, 1.83, 13.943], [7.414, 4.981, 6.949], [8.179, 8.876, 10.79], [9.409, 7.886, 11.192], [8.191, 6.944, 18.921], [4.603, 7.555, 17.904], [8.111, 0.127, 19.689], [3.783, 8.021, 12.816], [9.593, 8.286, 19.716], [8.514, 3.475, 16.634], [10.204, 0.785, 15.678], [7.542, 7.544, 17.094], [6.276, 2.926, 19.82], [9.976, 0.462, 19.646], [2.842, 9.657, 23.355], [4.889, 0.123, 17.648], [2.84, 2.973, 21.829], [3.586, 7.103, 16.278], [6.339, 8.222, 21.835], [4.67, 9.153, 19.142], [4.59, 6.818, 21.349], [6.046, 0.111, 19.842], [9.841, 9.653, 23.36], [8.09, 9.34, 21.542], [2.839, 1.597, 23.302], [10.042, 6.142, 18.386], [7.294, 9.973, 15.981], [4.592, 0.307, 22.927], [9.118, 9.806, 14.73], [7.929, 3.316, 18.569], [2.84, 6.847, 23.305], [1.09, 9.34, 21.539], [1.093, 6.819, 21.348], [7.696, 1.257, 18.073], [1.09, 4.09, 21.537], [6.34, 2.974, 21.83], [8.091, 0.306, 22.928], [2.838, 4.405, 23.356], [8.089, 6.82, 21.349], [2.865, 2.744, 19.632], [4.589, 1.569, 21.346], [8.091, 5.557, 22.928], [1.093, 1.568, 21.344], [9.84, 2.972, 21.829], [5.528, 2.796, 17.515], [6.342, 4.401, 23.358], [0.732, 4.067, 16.058], [4.59, 5.557, 22.93], [8.092, 1.568, 21.345], [6.154, 1.209, 16.539], [1.091, 5.556, 22.927], [9.841, 6.844, 23.302], [1.448, 0.837, 19.384], [4.591, 4.091, 21.541], [1.92, 6.688, 17.451], [9.84, 8.222, 21.833], [2.898, 7.986, 19.791], [4.594, 9.343, 21.538], [9.84, 1.592, 23.298], [1.112, 2.499, 13.887], [2.842, 8.223, 21.832], [1.165, 10.102, 16.55], [1.091, 0.307, 22.925], [10.233, 8.749, 16.069], [4.692, 1.708, 19.207], [1.487, 1.45, 17.531], [6.34, 9.651, 23.364], [3.293, 0.111, 19.613], [9.841, 4.403, 23.356], [1.188, 9.444, 18.399], [9.94, 2.795, 15.234], [7.187, 5.231, 18.7], [1.036, 7.571, 19.059], [6.342, 1.591, 23.297], [8.091, 4.091, 21.539], [6.338, 6.842, 23.304], [5.021, 5.756, 19.271], [2.837, 3.634, 15.095], [6.47, 8.027, 19.708], [8.726, 1.097, 13.709], [4.239, 5.236, 16.162], [6.56, 2.39, 14.85], [2.295, 6.441, 14.473], [6.374, 4.511, 15.71], [6.036, 7.554, 13.164], [10.345, 8.967, 13.344], [3.768, 9.976, 14.136], [0.233, 6.425, 15.83], [5.544, 0.479, 13.171], [0.847, 4.051, 18.326], [2.589, 9.378, 11.171], [7.833, 8.102, 14.482]]}, "run_times": ["melt and quench of 2 cells with the learned potential PET-MAD, 64 runs (160 atoms): 2,224 to 5,007 s each on 4 vCPUs (AMD EPYC, Intel Xeon).", "r²SCAN relaxation, 128 runs (160 atoms): 94 to 841 s each on 16 vCPUs (AMD EPYC, Intel Xeon).", "HSE06 single point, 4 runs (160 atoms): 440 to 697 s each on 16 vCPUs (AMD EPYC, Intel Xeon)."]}